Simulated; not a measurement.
{"formula": "Ca2SnS4", "space_group": "Pnma", "property": "band gap", "method": {"name": "HSE06, without phonons or spin–orbit coupling, but for the values that name the coupling", "program": "dft", "known_error": "In our tests on 150 semiconductors to which it gave 1 to 4 eV, HSE06 missed the measured gap by 0.3 eV on average, and was up to about 1 eV too narrow in ionic ones."}, "notes": ["The change that spin–orbit coupling makes to the gap is from HSE06 made self-consistent with it."], "values": {"band_gap_eV": 3.44, "gap_type": "direct", "valence_top_at": "Γ", "conduction_bottom_at": "Γ", "least_direct_gap_eV": 3.44, "band_gap_with_spin_orbit_eV": 3.42, "least_direct_gap_with_spin_orbit_eV": 3.42}, "measured": ["Measured on Ca2SnS4 (orthorhombic): band gap 2.32 eV."], "structure": {"cell": {"a": 13.862, "b": 8.155, "c": 6.542}, "sites": [["Ca", "4a", 0, 0, 0], ["Ca", "4c", 0.2284, 0.25, 0.4908], ["Sn", "4c", 0.4071, 0.25, 0.915], ["S", "4c", 0.0653, 0.25, 0.7393], ["S", "4c", 0.407, 0.25, 0.2766], ["S", "8d", 0.1695, 0.5212, 0.2485]], "relaxed_in": "r²SCAN+rVV10", "starting_structure": "a calculated one from the Materials Project"}, "ground_state": {"method": "r²SCAN+rVV10", "program": "dft", "energy_above_hull_meV_per_atom": 22, "band_gap_eV": 2.77, "band_gap_with_spin_orbit_eV": 2.76, "magnetic_order": "none"}, "run_times": {"this_property": ["HSE06 single point with band energies (28 atoms, 18 k-points, bands at 1 k-point): 30 s on 32 vCPUs (AMD EPYC).", "HSE06 single point (28 atoms, 6 k-points): 16 s on 16 vCPUs (AMD EPYC).", "HSE06+SOC single point (28 atoms, 6 k-points): 46 s on 32 vCPUs (AMD EPYC).", "Together these used 45 vCPU-minutes."]}}